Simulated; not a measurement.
{"formula": "CaEu(OH)2I2", "space_group": "Cm", "property": "relaxed structure and formation energy", "method": {"name": "r²SCAN", "program": "dft", "known_error": "On oxides and halides in our tests, it missed measured formation enthalpies by 0.07 eV per atom and volumes by 1% on average. Its competing phases and elements may have used any of our builds. Put on one zero, their energies agreed within 0.13 meV per atom in nine of ten, but about one magnetic run in fifty ended in another state."}, "notes": ["The values with spin–orbit coupling rest on a further run, with no atom moved and the spins started along c. All the others leave it out.", "The hull is built from a list of measured and predicted phases of these elements, in the same method. Most of those were relaxed by a learned potential and then loosely by DFT, which in a few left the potential's cell as it was.", "The formation energy leaves out zero-point energy, which matters with so much hydrogen.", "A label such as O1 counts that element's sites, in the structure's order.", "Our list of phases has no other structure of this formula, so none was compared.", "r²SCAN can make the volume of a compound of divalent Eu 5% too small.", "With spin–orbit coupling a gap in r²SCAN is usually too narrow, so it needn't be nearer the real one than the gap without.", "r²SCAN can choose the wrong magnetic order, or give one to a crystal that really has none."], "caution": "Some of these results are doubtful; see the notes after them.", "values": {"formation_energy_eV_per_atom": -1.994, "energy_above_hull_meV_per_atom": 4, "cohesive_energy_eV_per_atom": 4.14, "band_gap_eV": 1.03, "gap_is_direct": false, "least_direct_gap_eV": 1.11, "density_g_per_cm3": 4.51, "volume_Å3_per_atom": 22.11, "magnetic_order": "ferromagnetic", "kind_of_order_is_decided_in_this_method": false, "net_moment_μB_per_formula_unit": 7.0, "formation_energy_with_spin_orbit_eV_per_atom": -1.985, "band_gap_with_spin_orbit_eV": 0.81, "dimensions_of_bonding": 3, "is_polar": true, "nearest_neighbours_Å": {"O–H": 0.97, "Ca–O": 2.3, "Eu–O": 2.44, "H–I": 2.97}, "neighbours": {"Ca": "3 O (1 at 2.30 and 2 at 2.35 Å) and 4 I (1 at 3.26, 2 at 3.36 and 1 at 3.50 Å)", "Eu": "3 O (2 at 2.44 and 1 at 2.49 Å) and 4 I (1 at 3.34, 2 at 3.40 and 1 at 3.49 Å)", "O1": "1 H at 0.97 Å, 2 Ca at 2.35 Å and 1 Eu at 2.49 Å", "O2": "1 H at 0.97 Å, 1 Ca at 2.30 Å and 2 Eu at 2.44 Å", "H1": "1 O at 0.97 Å, facing 2 I at 2.97 Å (O–H···I 129°)", "H2": "1 O at 0.97 Å, facing 2 I at 3.09 Å (O–H···I 124°)", "I1": "2 H at 3.09 Å (bonded to other atoms), 1 Ca at 3.26 Å and 3 Eu (2 at 3.40 and 1 at 3.49 Å)", "I2": "2 H at 2.97 Å (bonded to other atoms), 1 Eu at 3.34 Å and 3 Ca (2 at 3.36 and 1 at 3.50 Å)"}, "shortest_distances_of_other_pairs_Å": {"Ca–Eu": 3.69}, "lowest_mixture_of_other_formulas": [{"formula": "Ca(OH)I", "space_group": "C2/m", "share_of_atoms": 0.5, "formation_energy_eV_per_atom": -2.012, "structure_is_from": "OQMD"}, {"formula": "Eu(OH)I", "space_group": "Pnma", "share_of_atoms": 0.5, "formation_energy_eV_per_atom": -1.983, "structure_is_by_analogy": true}], "energy_above_that_mixture_meV_per_atom": 4}, "structure": {"cell": {"a": 11.996, "b": 4.248, "c": 7.327, "beta": 108.67}, "sites": [["Ca", "2a", 0, 0, 0], ["Eu", "2a", 0.4088, 0, 0.565], ["O", "2a", 0.5437, 0, 0.9033], ["O", "2a", 0.8674, 0, 0.6937], ["H", "2a", 0.6272, 0, 0.922], ["H", "2a", 0.7856, 0, 0.6862], ["I", "2a", 0.1049, 0, 0.4698], ["I", "2a", 0.3044, 0, 0.0837]], "relaxed_in": "r²SCAN", "before_relaxation": {"source": "a calculated one from the Open Quantum Materials Database", "space_group": "Cm", "cell": {"a": 11.653, "b": 4.191, "c": 7.251, "beta": 107.83}, "sites": [["Ca", "2a", 0, 0, 0], ["Eu", "2a", 0.4018, 0, 0.573], ["O", "2a", 0.5434, 0, 0.8901], ["O", "2a", 0.8596, 0, 0.6926], ["H", "2a", 0.6296, 0, 0.9043], ["H", "2a", 0.7735, 0, 0.6824], ["I", "2a", 0.098, 0, 0.4672], ["I", "2a", 0.3049, 0, 0.093]]}}, "notes_on_the_results": {"notes": ["DFT reaches this structure both by itself and after a learned potential has taken the relaxation's first steps. No distortion of lower symmetry was looked for, except any that an order of spins or orbitals brings, so the crystal may be unstable against one.", "Through its 3 O and 4 I, Ca shares edges with 2 Ca and 5 Eu, and corners with 4 Ca. Through its 3 O and 4 I, Eu shares edges with 5 Ca and 2 Eu, and corners with 4 Eu.", "The formation energy is relative to fcc Ca, distorted bcc Eu (antiferromagnetic in r²SCAN), O₂ molecules, H₂ molecules and solid I₂.", "The magnetic order is undecided, since the lowest states are too close to rank with confidence.", "The gap depends on the order: in r²SCAN and on the same k-points, another state, with opposed spins and no net moment, has a gap that is 0.08 eV wider.", "The band gap is indirect, from a point near k = (0.88, 0.39, 0.01) to Γ. Both edges of the gap belong to the majority spin. The least direct gap within one spin lies at Γ. r²SCAN puts europium's filled 4f states too high, so the real gap may be much wider than r²SCAN's. Here k is in the reciprocal axes of the conventional cell."]}, "run_times": {"relaxation_and_ground_state": ["The learned potential PET-OMat, first guess at the structure, which DFT may not use (8 atoms): 9 s on 4 vCPUs (AMD EPYC).", "r²SCAN single point, 9 runs (spin-polarised): from 15 s (8 atoms, 64 k-points, light settings) to 30 s (8 atoms, 72 k-points, light settings) on 4 vCPUs (Intel Xeon), summing to 3.3 min.", "r²SCAN single point, 7 runs (spin-polarised): from 12 s (8 atoms, 240 k-points) to 53 s (32 atoms, 72 k-points) on 16 vCPUs, summing to 3.2 min.", "r²SCAN relaxation, 2 runs (8 atoms, spin-polarised): 16 s (60 k-points, 6 steps) and 19 s (72 k-points, 5 steps) on 16 vCPUs.", "r²SCAN single point with band energies, 2 runs (8 atoms, 288 k-points, spin-polarised): 21 s (bands at 87 k-points) and 33 s (bands at 20 k-points) on 16 vCPUs.", "r²SCAN single point with band energies (8 atoms, 36 k-points, bands at 14 k-points, spin-polarised): 21 s on 4 vCPUs (Intel Xeon).", "r²SCAN+SOC single point with band energies, 2 runs (8 atoms, 36 k-points): 20 s (bands at 14 k-points) and 22 s (with a search for the band edges over many further k-points) on 16 vCPUs (Intel Xeon).", "Together these used 1.7 vCPU-hours."]}}